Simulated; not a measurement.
{"formula": "Ba4Cu11Te8S2", "space_group": "Pm", "property": "relaxed structure and formation energy", "method": {"name": "r²SCAN", "program": "dft", "known_error": "On compounds other than oxides and halides in our tests, it missed measured formation enthalpies by 0.06 eV per atom and volumes by 1.6% on average. Its competing phases and elements may have used any of our builds. Put on one zero, their energies agreed within 0.13 meV per atom in nine of ten, but about one magnetic run in fifty ended in another state."}, "notes": ["The values with spin–orbit coupling rest on a further run, with no atom moved. All the others leave it out.", "The hull is built from a list of measured and predicted phases of these elements, in the same method. Most of those were relaxed by a learned potential and then loosely by DFT, which in a few left the potential's cell as it was.", "In our tests the cohesive energies of 22 transition metals missed by 0.4 eV per atom on average, and a compound carries its elements' errors in proportion.", "The states at the Fermi level are averaged over about 0.1 eV.", "A label such as Ba1 counts that element's sites, in the structure's order.", "The formation energy is relative to bcc Ba, fcc Cu, trigonal Te and orthorhombic S₈.", "Our list of phases has no other structure of this formula, so none was compared.", "The relaxed crystal is itself among the listed phases, one from the Materials Project."], "structure": {"cell": {"a": 9.596, "b": 4.297, "c": 14.352, "beta": 90.01}, "sites": [["Ba", "1a", 0, 0, 0], ["Ba", "1a", 0.0332, 0, 0.3228], ["Ba", "1a", 0.4936, 0, 0.8213], ["Ba", "1a", 0.5348, 0, 0.5072], ["Cu", "1a", 0.1263, 0, 0.7562], ["Cu", "1a", 0.3904, 0, 0.2581], ["Cu", "1a", 0.641, 0, 0.0706], ["Cu", "1a", 0.8906, 0, 0.5741], ["Cu", "1b", 0.025, 0.5, 0.6048], ["Cu", "1b", 0.2709, 0.5, 0.1788], ["Cu", "1b", 0.2651, 0.5, 0.6756], ["Cu", "1b", 0.4985, 0.5, 0.077], ["Cu", "1b", 0.5331, 0.5, 0.2512], ["Cu", "1b", 0.7613, 0.5, 0.1494], ["Cu", "1b", 0.7679, 0.5, 0.6629], ["Te", "1a", 0.1824, 0, 0.5741], ["Te", "1a", 0.3446, 0, 0.0744], ["Te", "1a", 0.6868, 0, 0.2554], ["Te", "1a", 0.848, 0, 0.7537], ["Te", "1b", 0.2037, 0.5, 0.8531], ["Te", "1b", 0.3193, 0.5, 0.3627], ["Te", "1b", 0.712, 0.5, 0.966], ["Te", "1b", 0.8251, 0.5, 0.4728], ["S", "1b", 0.0161, 0.5, 0.1629], ["S", "1b", 0.5136, 0.5, 0.6626]], "relaxed_in": "r²SCAN", "before_relaxation": {"source": "a calculated one from the Materials Project", "space_group": "Pm", "cell": {"a": 9.68, "b": 4.356, "c": 14.241, "beta": 90.02}, "sites": [["Ba", "1a", 0, 0, 0], ["Ba", "1a", 0.0469, 0, 0.3245], ["Ba", "1a", 0.4989, 0, 0.8215], ["Ba", "1a", 0.5471, 0, 0.5068], ["Cu", "1a", 0.1323, 0, 0.7577], ["Cu", "1a", 0.4036, 0, 0.2558], ["Cu", "1a", 0.6405, 0, 0.0722], ["Cu", "1a", 0.904, 0, 0.5717], ["Cu", "1b", 0.0454, 0.5, 0.5816], ["Cu", "1b", 0.2736, 0.5, 0.1777], ["Cu", "1b", 0.2739, 0.5, 0.6769], ["Cu", "1b", 0.4978, 0.5, 0.0745], ["Cu", "1b", 0.5475, 0.5, 0.2535], ["Cu", "1b", 0.7715, 0.5, 0.1505], ["Cu", "1b", 0.777, 0.5, 0.6601], ["Te", "1a", 0.1983, 0, 0.5723], ["Te", "1a", 0.3448, 0, 0.0709], ["Te", "1a", 0.6998, 0, 0.2579], ["Te", "1a", 0.8543, 0, 0.7531], ["Te", "1b", 0.2088, 0.5, 0.856], ["Te", "1b", 0.3302, 0.5, 0.3635], ["Te", "1b", 0.7156, 0.5, 0.9646], ["Te", "1b", 0.8316, 0.5, 0.4672], ["S", "1b", 0.0225, 0.5, 0.1638], ["S", "1b", 0.5207, 0.5, 0.6619]]}}, "values": {"formation_energy_eV_per_atom": -0.785, "energy_above_hull_meV_per_atom": 0, "cohesive_energy_eV_per_atom": 3.79, "band_gap_eV": 0.0, "states_at_fermi_level_per_eV_per_atom": 0.21, "unenhanced_sommerfeld_coefficient_mJ_per_K2_per_mol_of_atoms": 0.5, "density_g_per_cm3": 6.55, "volume_Å3_per_atom": 23.67, "magnetic_order": "none", "formation_energy_with_spin_orbit_eV_per_atom": -0.781, "band_gap_with_spin_orbit_eV": 0.0, "states_at_fermi_level_with_spin_orbit_per_eV_per_atom": 0.19, "dimensions_of_bonding": 3, "is_polar": true, "nearest_neighbours_Å": {"Cu–S": 2.39, "Cu–Cu": 2.52, "Cu–Te": 2.6, "Ba–S": 3.1}, "neighbours": {"Ba1, Ba2, Ba3 and Ba4": "2 S at 3.10 to 3.18 Å, 6 Te at 3.46 to 3.90 Å and 4 Cu at 3.55 to 3.86 Å [more Te from 4.64 Å]", "Cu1": "4 Te (2 at 2.66 and 2 at 2.67 Å) and 4 Cu (2 at 2.78 and 2 at 3.21 Å) [CuTe₄ tetrahedron, angles 101 to 117°]", "Cu2 and Cu3": "4 Cu at 2.55 to 2.69 Å and 4 Te at 2.67 to 2.84 Å [CuTe₄ tetrahedron, angles 98 to 120°]", "Cu4": "4 Cu (2 at 2.54 and 2 at 2.76 Å) and 4 Te (1 at 2.61, 2 at 2.67 and 1 at 2.80 Å) [CuTe₄ tetrahedron, angles 99 to 120°]", "Cu5": "6 Cu (4 at 2.52 to 2.60 and 2 at 3.21 Å) and 3 Te (2 at 2.66 and 1 at 2.70 Å) [2 more Te at 3.47 Å]", "Cu6 and Cu10": "1 S at 2.45 to 2.46 Å, 4 Cu at 2.63 to 2.73 Å and 3 Te at 2.67 to 2.73 Å [CuSTe₃ tetrahedron, angles 102 to 120°]", "Cu7 and Cu11": "1 S at 2.39 to 2.44 Å, 3 Cu at 2.52 to 2.78 Å and 3 Te at 2.61 to 2.78 Å [CuSTe₃ tetrahedron, angles 101 to 117°]", "Cu8 and Cu9": "5 Cu at 2.52 to 2.73 Å and 3 Te at 2.60 to 2.61 Å", "Te1": "6 Cu at 2.66 to 2.80 Å and 2 Ba at 3.52 and 3.88 Å", "Te2 and Te3": "6 Cu at 2.61 to 2.84 Å and 2 Ba (1 at 3.46 to 3.48 and 1 at 3.90 Å)", "Te4": "4 Cu (1 at 2.61, 2 at 2.63 and 1 at 2.67 Å) and 2 Ba at 3.54 and 3.82 Å", "Te5": "3 Cu (1 at 2.61 and 2 at 2.66 Å) and 4 Ba (2 at 3.54 and 2 at 3.59 Å)", "Te6 and Te7": "4 Cu at 2.60 to 2.71 Å and 4 Ba at 3.53 to 3.65 Å", "Te8": "4 Cu (2 at 2.67, 1 at 2.70 and 1 at 2.78 Å) and 4 Ba (2 at 3.55 and 2 at 3.64 Å)", "S1 and S2": "2 Cu at 2.39 to 2.46 Å (175 to 179° apart) and 4 Ba at 3.10 to 3.18 Å"}, "lowest_mixture_of_other_formulas": [{"formula": "Cu7Te4", "space_group": "P-3m1", "share_of_atoms": 0.66, "formation_energy_eV_per_atom": -0.081, "structure_is_from": "OQMD"}, {"formula": "BaS", "space_group": "Fm-3m", "share_of_atoms": 0.16, "formation_energy_eV_per_atom": -2.428, "structure_is_from": "the Materials Project"}, {"formula": "BaTe", "space_group": "Fm-3m", "share_of_atoms": 0.16, "formation_energy_eV_per_atom": -2.121, "structure_is_from": "the Materials Project"}, {"formula": "Cu", "share_of_atoms": 0.02}], "energy_above_that_mixture_meV_per_atom": -4}, "notes_on_the_results": {"notes": ["DFT reaches this structure both by itself and after a learned potential has taken the relaxation's first steps. No distortion of lower symmetry was looked for, except any that an order of spins or orbitals brings, so the crystal may be unstable against one.", "Through its 6 Te and 2 S, Ba1 shares faces with 4 Ba and 1 Cu, edges with 1 Ba and 5 Cu, and corners with 6 Ba and 15 Cu. Through their 6 Te and 2 S, Ba2 and Ba4 each share faces with 4 Ba and 1 Cu, edges with 1 Ba and 7 Cu, and corners with 6 Ba and 15 Cu. Through its 6 Te and 2 S, Ba3 shares faces with 4 Ba and 1 Cu, edges with 1 Ba and 7 Cu, and corners with 6 Ba and 11 Cu. Through its 3 to 4 Te and 0 to 1 S, each Cu shares a face with 0 to 1 Ba, edges with 1 to 4 Ba and 2 to 5 Cu, and corners with 4 to 7 Ba and 4 to 8 Cu (Cu–Te/S–Cu 57 to 179°).", "No lower state came from starting with parallel spins.", "Its Fermi level lies about 0.5 eV below a gap of about 0.6 eV, with 1 hole between them for every 25 atoms."]}, "run_times": {"relaxation_and_ground_state": ["The learned potential PET-MAD, first guess at the structure, which DFT may not use (25 atoms): 10 s on 4 vCPUs (AMD EPYC).", "r²SCAN single point (25 atoms, 16 k-points, spin-polarised): 2.0 min on 4 vCPUs (Intel Xeon).", "r²SCAN single point, 6 runs (25 atoms): from 10 s (60 k-points, light settings) to 3.2 min (144 k-points, spin-polarised) on 16 vCPUs, summing to 7.7 min.", "r²SCAN relaxation, 2 runs (25 atoms, 6 steps): 49 s (30 k-points) and 94 s (72 k-points) on 16 vCPUs (Intel Xeon).", "r²SCAN single point with band energies (25 atoms, 72 k-points, bands at 140 k-points): 3.0 min on 16 vCPUs (Intel Xeon).", "r²SCAN single point with density of states (25 atoms, 36 k-points, 288-point k-mesh for the density of states): 97 s on 16 vCPUs (Intel Xeon).", "r²SCAN+SOC single point with density of states (25 atoms, 36 k-points, 288-point k-mesh for the density of states): 7.7 min on 16 vCPUs (Intel Xeon).", "Together these used 6.1 vCPU-hours."]}}